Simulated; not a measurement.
{"film": "amorphous In–Ga–Zn oxide (In:Ga:Zn = 3:1:1)", "defect": "an oxygen vacancy", "method": "Plane-wave PAW DFT in VASP 6.6.1, with the potentials In_d, Ga_d_GW, Zn, O and H, at 450 eV, in a periodic amorphous cell of about 72 metal atoms, made self-consistent at the one k-point (¼, ¼, ¼). Each run begins with a rough one in PBEsol, which in a charged cell gives a BRMIX warning, as it starts from neutral atoms. Every run is a single point at a structure that r²SCAN relaxed in our DFT code, in a cell that a learned potential had quenched. A defect's structure is a minimum from a search about one site. It needn't be the lowest there, nor its charge the stable one. The cell has one defect for about 100 O, and a uniform background cancels any charge. Its O are matched to the perfect film's by the least movement, which also names any vacant site, and a distance from the defect is from the nearest of that site and its H. r²SCAN and LAK are meta-GGAs, and HSE06 is a screened hybrid. A quadrupole coupling, as NMR sees it, is C_Q = eQV_zz/h, where V_zz is the largest principal value in size of the electric field gradient at the nucleus, with the atoms at rest and no spin. η is that tensor's asymmetry, from 0 to 1, and near 1 the sign of C_Q means little. Q is 2.85783 for ²H, −25.58 for ¹⁷O, 772 for ¹¹⁵In, 107 for ⁷¹Ga and 122 for ⁶⁷Zn, in mb (Pyykkö, Mol. Phys. 116, 1328, 2018), the last good to 8%. The cores are frozen, so their polarisation is left out. The atoms described are any H, any hydroxyl's O, the nearest metal to any H on metal and, where electrons are trapped, the nearby metal or pair of metals whose spheres gain most s electrons in r²SCAN. Beside an H, those must also match the metals that hold the electrons in our DFT code. If that leaves no O or no metal, the most changed one is added, which is that within 4 Å whose 1s level the defect moves most, up or down. In, Ga and Zn count as bonded to O within 2.65, 2.35 and 2.5 Å, and to H within 2.45, 2.2 and 2.25, and H to O within 1.3.", "film's_making": "The film is modelled by 8 cubic, periodic and stoichiometric cells of 168 atoms, with no surface and no hydrogen of their own. A learned potential cooled each from a melt, at 10 K/ps from 1,900 to 700 K, at no pressure. r²SCAN relaxed the cells to zero pressure, though a cube keeps a shear stress of about 1 GPa, and aged them: it put a vacancy (neutral, and +2) or a proton at each O, or a hydride beside each metal atom, relaxed, undid that and relaxed again, and kept any form that was over 0.04 eV lower with no O–O or metal–metal bond. A wider search can still find lower ones. A sputtered or ALD film isn't made so, and its structure may differ.", "known_errors": "Against PySCF's r²SCAN with all electrons in 11 small molecules, the gradients at In, Ga and Zn were on average 10 to 12% too small with the usual potentials, and 2 to 4% with semicore ones, which free the next s and p shells. With either they were about 4% too small at O, and 3% too large at H. In four cells of amorphous InGaZnO₄, semicore potentials raised In's by 10%, Ga's by 9% and Zn's by 4%. No value here is corrected for that. In five defects' cells with the usual potentials, a cutoff of 600 eV or four k-points moved an element's in r²SCAN by under 1% on average. No larger cell was tried, and no second code has repeated a film.", "lab_check": "Against seven measured couplings of Zn, Ga and O in crystalline oxides and hydroxides, r²SCAN's median miss was 20%, which misses our bar of 15%, LAK's 20% and HSE06's 18%. r²SCAN's were 20 to 26% too small at three Ga, 43% at the one Zn, and up to 17% too large at three O. With semicore potentials, which we tried afterwards, its median miss was 18%. We found none at In or H, or in a film.", "series": "Quadrupole couplings: oxygen vacancies in amorphous In–Ga–Zn oxide (In:Ga:Zn = 3:1:1)", "cell": {"name": "cell 5, site 117", "atoms_with_no_defect": "In42 Ga14 Zn14 O98", "side_Å": 13.07, "film's_density_g/cm³": 6.27}, "charge": "+2", "metals_about_the_vacant_site_in_the_perfect_film": "In3", "atoms_within_4_Å_of_the_defect_or_described_below,_by_their_numbers_in_this_cell,_xyz_in_Å": "the vacant site: 0.00 0.00 0.00; In 12: 0.85 -2.04 0.02; In 28: 1.96 1.44 0.32; O 135: 0.73 -1.43 -2.09; O 157: 2.61 -0.61 -0.44; O 103: -1.96 1.44 -1.30; O 70: 1.64 0.76 2.17; O 98: -0.88 -2.44 1.23; O 123: 0.51 3.04 0.04; O 100: -3.01 -0.88 -0.05; In 3: -2.85 1.15 0.64; O 86: -2.15 0.25 2.44; O 115: 1.73 -2.21 1.97; Ga 54: -2.21 -1.53 2.30; In 7: -2.82 -0.58 -2.07; Zn 56: -1.10 3.23 -1.06; Ga 43: 2.66 -1.38 -2.25; In 10: 0.00 0.04 -3.84; O 147: -2.07 2.77 1.79; O 73: 2.93 2.25 -1.31", "nuclei": [{"nucleus": "¹⁷O of atom 135", "is": "the most changed O within 4 Å", "neighbours_(and_how_many_O_each_metal_has)": "Ga at 1.94 Å (4 O), Zn at 2.06 Å (4 O), In at 2.20 Å (5 O), In at 2.40 Å (5 O)", "from_the_defect_Å": 2.63, "in_the_perfect_film": "Ga at 1.89 Å (4 O), Zn at 2.03 Å (4 O), In at 2.23 Å (5 O), In at 2.39 Å (6 O)", "moved_from_there_Å": 0.28, "in_the_perfect_film_in_r²SCAN": {"C_Q_MHz": 4.4, "η": 0.28}, "C_Q_MHz": {"r²SCAN": 3.46, "LAK": 3.18, "HSE06": 3.71}, "η": {"r²SCAN": 0.9, "LAK": 0.98, "HSE06": 0.87}}, {"nucleus": "¹¹⁵In of atom 28", "is": "the most changed metal within 4 Å", "neighbours": "O at 1.99, 2.06, 2.18, 2.29 and 2.61 Å; nearest metal In at 3.16 Å", "from_the_defect_Å": 2.46, "in_the_perfect_film": "O at 2.03, 2.07, 2.10, 2.25 and 2.27 Å; nearest metal In at 3.26 Å", "moved_from_there_Å": 0.41, "in_the_perfect_film_in_r²SCAN": {"C_Q_MHz": -216, "η": 0.66}, "C_Q_MHz": {"r²SCAN": -478, "LAK": -474, "HSE06": -511}, "η": {"r²SCAN": 0.96, "LAK": 0.95, "HSE06": 0.94}}], "other_atoms_within_4_Å": {"columns": "the atom (and its neighbours), its distance from the defect in Å, C_Q in MHz in the perfect film in r²SCAN, the same here in r²SCAN, LAK and HSE06, and η here in r²SCAN", "rows": ["In 12 (5 O, was 6 O) 2.21 -342 -147 -144 -158 0.40", "O 157 (In3Ga) 2.72 3.65 3.46 3.35 3.57 0.35", "O 103 (In3Zn) 2.76 4.86 3.77 3.36 4.00 0.26", "O 70 (In2Zn) 2.82 -5.18 -5.80 -5.38 -6.15 0.60", "O 98 (In3Ga) 2.87 2.30 -3.16 -2.97 -3.29 0.11", "O 123 (In3Zn) 3.08 1.55 2.08 1.99 2.15 0.39", "O 100 (In3) 3.13 3.10 2.99 2.77 3.12 0.68", "In 3 (6 O, was 5 O) 3.14 -181 284 280 298 0.16", "O 86 (In2Ga) 3.26 4.52 4.40 3.87 4.70 0.83", "O 115 (In4) 3.43 -1.34 -1.81 -1.72 -1.87 0.72", "Ga 54 (4 O) 3.54 21.7 -23.0 -23.1 -24.0 0.77", "In 7 (5 O) 3.54 -197 -184 -182 -193 0.31", "Zn 56 (4 O) 3.57 24.2 24.2 24.6 24.3 0.54", "Ga 43 (4 O) 3.75 19.0 27.7 27.9 28.9 0.27", "In 10 (5 O) 3.84 -213 -249 -248 -266 0.87", "O 147 (In4) 3.89 -1.59 -2.50 -2.39 -2.60 0.64", "O 73 (In3Zn) 3.92 -2.13 -2.56 -2.36 -2.64 0.33"]}, "run_times": ["r²SCAN ground state, with core levels and field gradients, in VASP, 2 runs (167 to 168 atoms): 805 to 1,169 s each on 16 vCPUs (AMD EPYC).", "LAK ground state, with core levels and field gradients, in VASP (167 atoms): 598 s on 16 vCPUs (AMD EPYC).", "HSE06 ground state, with core levels and field gradients, in VASP (167 atoms): 2,522 s on 16 vCPUs (AMD EPYC)."]}